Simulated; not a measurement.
{"formula": "Ba2HI2Cl", "space_group": "P-4m2", "property": "Bader charges", "method": {"name": "r²SCAN+rVV10, with Bader's analysis of the density", "program": "our DFT code", "known_error": "In our tests on over 100 crystals, our DFT code's and VASP's mean charges of an element differed by 0.01 e in the median, and by about 0.3 e at most, in perchlorates, where our DFT code's match a calculation with all the electrons."}, "notes": ["A Bader charge is not an oxidation state: in a salt it's usually smaller, and in an alloy it also counts how the atoms share the space.", "Our own script averages the atoms' charges, and gives any maximum of the density on a bond between two like atoms of a non-metal or metalloid to those atoms.", "The values leave out spin–orbit coupling.", "The remaining notes are on the crystal's structure and ground state.", "The gap of a halide in r²SCAN+rVV10 is typically 25 to 35% too narrow, by our tests."], "values": {"mean_charges_e": {"Ba": 1.53, "H": -0.72, "I": -0.76, "Cl": -0.81}, "mean_basin_volumes_Å3": {"Ba": 27.5, "H": 16.8, "I": 48.3, "Cl": 27.7}}, "structure": {"cell": {"a": 4.833, "c": 8.392}, "sites": [["Ba", "2g", 0, 0.5, 0.2082], ["H", "1a", 0, 0, 0], ["I", "2g", 0, 0.5, 0.643], ["Cl", "1b", 0.5, 0.5, 0]], "relaxed_in": "r²SCAN+rVV10", "starting_structure": "a calculated one from the Open Quantum Materials Database"}, "ground_state": {"method": "r²SCAN+rVV10", "program": "our DFT code", "energy_above_hull_meV_per_atom": 59, "magnetic_order": "none"}, "run_times": {"this_property": ["Our DFT code, r²SCAN+rVV10 single point with Bader charges (6 atoms, 192 k-points): 27 s on 4 vCPUs (Intel Xeon)."]}}